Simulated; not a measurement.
{"formula": "Y3PtO", "space_group": "Cmcm", "property": "orbital make-up of the electronic states", "method": {"name": "r²SCAN, with Löwdin's projections of the states", "program": "our DFT code", "known_error": "In our tests on 61 crystals, our DFT code and VASP agreed within 0.05 eV on a centre and 1 point on a share nine times in ten, but another choice of orbitals often changes a share by 10 to 60% of itself, and typically moves a centre by 0.1 eV, or by 0.3 for an early metal's d and 0.7 for a metal's p."}, "notes": ["Our DFT code projects the states on free atoms' orbitals, made orthogonal by Löwdin's method, and our own script averages over energy, so counts and shares are approximate.", "A shell's centre is the mean energy of the middle 80% of its filled states, over all its element's atoms, and its marks are the means around their 10% and 90% points. Its count includes its share of the bonds, so a formally empty shell has one too.", "What a shell has below the lowest energy that is counted, as in the 2s bands of N, O and F, is left out, so its count can be short.", "Energies are from the Fermi level, and states are counted down to −12 eV. A shell may have gaps between its marks, so its centre is a mean and needn't be a level. Weight in a distant band can pull a mark far out, and the centre too.", "Densities of states are of both spins, and are converged to about 5%, except beside narrow peaks and in dips. Those at the Fermi level are averaged over about 0.1 eV, so beside a steep edge they take in its tail.", "The rest of the states lies in shells that aren't named, such as most elements' outer s, or in no orbital, as between the atoms. Most metals' empty p shells aren't projected on, so their neighbours' counts and shares take in part of that weight.", "The d shell of Y is wide enough to take in part of the neighbours' states, so its weight in the filled states and at the Fermi level can be too high.", "These states are calculated without spin–orbit coupling, which would split Pt 5d."], "values": {"filled_shells": {"Y 4d": {"electrons_per_atom": 1.9, "centre_eV": -2.24, "lower_mark_eV": -5.6, "upper_mark_eV": -0.2}, "Pt 5d": {"electrons_per_atom": 8.9, "centre_eV": -3.64, "lower_mark_eV": -4.0, "upper_mark_eV": -3.1}, "O 2p": {"electrons_per_atom": 4.9, "centre_eV": -5.58, "lower_mark_eV": -6.0, "upper_mark_eV": -4.4}}, "states_at_the_fermi_level_per_eV_per_atom": 0.67, "mean_states_per_eV_per_atom_in_ranges_from_the_fermi_level": {"−1.5 to 0 eV": 0.58, "−0.3 to 0 eV": 0.69, "0 to 0.3 eV": 0.73, "0 to 1.5 eV": 0.63}, "shares_at_the_fermi_level_percent": {"Y 4d": 79, "Pt 5d": 5, "O 2p": 1, "the rest": 15}, "states_at_the_fermi_level_per_eV_per_atom_of_its_element": {"Y 4d": 0.89, "Pt 5d": 0.17, "O 2p": 0.029}}, "structure": {"cell": {"a": 3.665, "b": 12.1, "c": 9.333}, "sites": [["Y", "4c", 0, 0.0653, 0.25], ["Y", "8f", 0, 0.369, 0.0655], ["Pt", "4c", 0, 0.7489, 0.25], ["O", "4a", 0, 0, 0]], "relaxed_in": "r²SCAN", "starting_structure": "a calculated one from the Alexandria database"}, "ground_state": {"method": "r²SCAN", "program": "our DFT code", "energy_above_hull_meV_per_atom": 63, "magnetic_order": "none"}, "notes_on_the_results": {"notes": ["Within 1.5 eV of the Fermi level the density of states, per eV and atom and averaged over about 0.1 eV, is highest (0.84) at the upper end of that range. Within 1.5 eV of the Fermi level it is lowest (0.29) at the lower end of that range."]}, "run_times": {"this_property": ["Our DFT code, r²SCAN single point with density of states (10 atoms, 400 k-points, 2,527-point k-mesh for the density of states): 33 s on 16 vCPUs (AMD EPYC)."]}}